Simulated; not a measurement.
{"formula": "SrCo4In2Ge4", "space_group": "I-42m", "property": "refractive index and optical absorption", "method": {"name": "r²SCAN by independent particles, moved to HSE06's gap, without excitons, local fields, phonons or spin–orbit coupling", "program": "dft", "known_error": "In our tests on 54 crystals with direct gaps over 1.2 eV, it missed the refractive index measured below the gap by 3% on average, while Abbe numbers were about a quarter too high, and absorption near the edge was often only half the measured."}, "notes": ["The onsets share the error of HSE06's gap. In our tests on eight compounds of Cr, Fe, Co or Ni without moments, HSE06's gap was always wider than the measured one, by 0.5 to 2.3 eV, about as much as it lay above plain r²SCAN's.", "Coordinates of k are in the reciprocal axes of the conventional cell.", "The remaining notes are on the crystal's structure and ground state.", "r²SCAN puts the magnetic metals Cr, Fe and Co too low in energy beside many of their compounds, so one that has been made can seem unstable, most of all where that element is among its competing phases.", "In an intermetallic compound, boride, carbide or silicide of a transition metal, the gap in r²SCAN can be too wide as well as too narrow."], "structure": {"cell": {"a": 6.658, "c": 8.243}, "sites": [["Sr", "2a", 0, 0, 0], ["Co", "8i", 0.1466, 0.1466, 0.399], ["In", "4c", 0, 0.5, 0], ["Ge", "8i", 0.1888, 0.1888, 0.6938]], "relaxed_in": "r²SCAN", "starting_structure": "a calculated one, made by putting other elements into a structure from the Materials Project or the Crystallography Open Database and relaxing it with the learned potential PET-OMat"}, "values": {"refractive_index_at_long_wavelengths": 5.48, "electronic_permittivity": 30.0, "refractive_index_at_589_nm": 4.49, "refractive_index_at_589_nm_by_polarisation": {"across c": 4.4, "along c": 4.68}, "birefringence_at_long_wavelengths": 0.424, "birefringence_at_589_nm": 0.288, "abbe_number": null, "onset_of_direct_absorption_at_1_per_μm_eV": 0.67, "onset_above_band_gap_eV": 0.23, "onset_of_direct_absorption_at_10_per_μm_eV": 0.82, "direct_absorption_at_589_nm_per_μm": 65, "efficiency_of_an_ideal_solar_cell_0.5_μm_thick_by_direct_absorption_percent": 10.4}, "ground_state": {"method": "r²SCAN", "program": "dft", "energy_above_hull_meV_per_atom": 27, "magnetic_order": "none"}, "notes_on_the_results": {"notes": ["Every transition is moved up by 0.23 eV, which makes the least direct gap 0.66 eV, as in HSE06. The band gap in HSE06 is 0.44 eV, and without phonons nothing is absorbed between the two.", "The transition across r²SCAN's least direct gap, at a point near k = (0.29, 0, 0.42), is weak: its Kane energy 2|p|²/m is 0.07 eV, as a mean over polarisations (0.09 across c and 0.02 along c). The first transition at that point whose mean Kane energy is 1 eV or more lies 1.69 eV higher.", "The polarisations' onsets lie close together: their spread, from where one reaches 1 per μm to where all do, is 0.05 eV.", "Up to 8 eV, the mean ε₂, smoothed by 0.1 eV, has peaks of 31 at 1.8 eV and 18 at 3.9 eV.", "Light of 589 nm lies above the direct gap, so the index there is the real part of a complex one, which we haven't tested and which can change fast with the wavelength. The mean index doesn't rise from 656 nm to 486, where it is 5.01 and 3.66, so it has no Abbe number.", "Sunlight (AM1.5G) offers 66.8 mA/cm² above the band gap of 0.44 eV, of which a film 500 nm thick on a mirror, with no reflection at its front, absorbs 61.0 by direct transitions. With only the radiative loss of a perfect absorber with that gap, a film's efficiency would be 10.4%."]}, "run_times": {"this_property": ["HSE06 single point with band energies, 3 runs (11 atoms, 5×5×5 k-mesh): from 45 s (bands at 6 k-points) to 56 s (bands at 15 k-points) on 16 vCPUs (AMD EPYC), summing to 2.5 min.", "r²SCAN single point with independent-particle optics (11 atoms, 192 k-points, 48-point k-mesh for the optics, 143 bands, k·p interpolation between the k-points): 79 s on 4 vCPUs (AMD EPYC).", "r²SCAN single point with independent-particle optics (11 atoms, 192 k-points, 1 k-point for the optics, 39 empty bands): 28 s on 4 vCPUs (AMD EPYC).", "Together these used 47 vCPU-minutes."]}}